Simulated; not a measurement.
{"formula": "AgHg2GaS4", "space_group": "I-42m", "property": "point defect", "of": {"defect": "Hg on Ag's site"}, "method": {"name": "HSE06 supercell at one k-point, with the atoms held where r²SCAN left them after a search in PBEsol, and corrected for its size", "program": "VASP 6.6.1, with our DFT code for the band gap and the permittivities, and pydefect 0.10.1 for the correction", "known_error": "This sort of defect wasn't checked systematically, but donors' levels deeper than 0.1 eV were 0.3 eV from measured ones on average, and anion vacancies' 0.5 eV."}, "notes": ["Only the nearest neighbours are listed, so longer bonds may be left out.", "A shallow level's depth isn't the hybrid's own, since the model takes its mass and permittivity from the study in r²SCAN.", "The remaining notes are on the crystal's structure and ground state.", "r²SCAN puts Cu's and Ag's filled d levels too high, so such a compound's gap is typically 0.6 to 1.1 eV too narrow, and can close."], "caution": "Some of these results are doubtful; see the notes after them.", "structure": {"cell": {"a": 5.841, "c": 11.124}, "sites": [["Ag", "2a", 0, 0, 0], ["Hg", "4d", 0, 0.5, 0.25], ["Ga", "2b", 0, 0, 0.5], ["S", "8i", 0.2304, 0.2304, 0.3856]], "relaxed_in": "r²SCAN", "starting_structure": "a calculated one, made by putting other elements into a structure from the Materials Project or the Crystallography Open Database and relaxing it with the learned potential PET-OMat"}, "values": {"host_band_gap_eV": 1.19, "stable_charges": [1, 0], "transition_levels": [{"charges": "+1/0", "above_valence_band_eV": 1.19, "below_conduction_band_eV": 0.0, "kind": "shallow donor"}]}, "ground_state": {"method": "r²SCAN", "program": "our DFT code", "energy_above_hull_meV_per_atom": 18, "magnetic_order": "none"}, "notes_on_the_results": {"notes": ["Charges from +1 to −1 were calculated, in a supercell of 48 atoms whose images lie 10.8 Å apart. There, at one mean-value k-point, away from Γ, VASP relaxed eleven defect structures with PBEsol, and then, with r²SCAN, the best at each charge that the defect held. A relaxation stops, often at its first step in the second functional, once it is predicted to gain under 4 meV more in the first or 8 meV in the second, and that gain is counted. One that runs out of steps may have up to 50 meV left. The size correction (after Kumagai and Oba) uses a static permittivity of 13.5 to 19.1 by axis, from our DFT code's perturbation theory with r²SCAN. That functional gives this crystal a direct gap of only 0.53 eV, so the permittivity is a rough one, from a coarse k-mesh that avoids the points of high symmetry.", "VASP then ran HSE06 on two of the defect's structures and on the perfect cell, with the atoms held. Those are the states that were stable in r²SCAN or might become so, and the hybrid hasn't tested any other charge. The valence-band top is the perfect cell's highest level, moved by r²SCAN's step from its k-point to the true top, and the gap of 1.2 eV is HSE06's by our DFT code. These values leave out spin–orbit coupling, which hardly changes the ground state's gap.", "As the Fermi level rises through the gap, the defect's charge goes from +1 to 0. (+1/0) is shallow: no deeper state of its electron was found, and a hydrogen-like model with a calculated band mass of 0.11 free-electron masses binds it by under 0.01 eV. No negative state was found to be stable in the gap.", "Counting from the valence-band top, the study from r²SCAN's energies, in the same gap, has (+1/0) shallow, under 0.01 eV from the conduction-band bottom by a hydrogen-like model.", "At a charge of +1, it has 4 S at 2.58 Å, where Ag had 4 S at 2.56 Å.", "At a charge of −1 the extra electrons spread widely from each of the search's usual starting structures that settled in PBEsol, whose conduction band lies too low. So four distorted starting structures were relaxed again at a k-point where that band lies 0.64 eV higher. The lowest structure that kept those electrons localised was relaxed in r²SCAN at the usual k-point, and kept them there too."]}, "run_times": {"this_property": ["Our DFT code, HSE06 single point with band energies (8 atoms, 75 k-points, bands at 1 k-point): 32 s on 16 vCPUs (AMD EPYC).", "Our DFT code, r²SCAN single point with band energies (8 atoms, 5×5×5 k-mesh, bands at 4 k-points): 8 s on 4 vCPUs (AMD EPYC).", "Our DFT code, r²SCAN DFPT permittivity and Born charges with their ground state (8 atoms, 75 k-points): 8.0 min on 4 vCPUs (AMD EPYC).", "Our DFT code, r²SCAN DFPT Γ-point phonons with their ground state (8 atoms, 75 k-points): 7.8 min on 16 vCPUs (AMD EPYC).", "pydefect, finite-size charge corrections, 12 runs: 2 s each on 4 vCPUs, summing to 24 s.", "Its runs, timed or not, include those on the perfect crystal, and the semilocal search for the defect's structures."]}}